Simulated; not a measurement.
{"formula": "FeCoRh6", "space_group": "P4/mmm", "property": "orbital make-up of the electronic states", "method": {"name": "r²SCAN, with Löwdin's projections of the states", "program": "our DFT code", "known_error": "In our tests on 61 crystals, our DFT code and VASP agreed within 0.05 eV on a centre and 1 point on a share nine times in ten, but another choice of orbitals often changes a share by 10 to 60% of itself, and typically moves a centre by 0.1 eV, or by 0.3 for an early metal's d and 0.7 for a metal's p."}, "notes": ["Our DFT code projects the states on free atoms' orbitals, made orthogonal by Löwdin's method, and our own script averages over energy, so counts and shares are approximate.", "A shell's centre is the mean energy of the middle 80% of its filled states, over all its element's atoms, and its marks are the means around their 10% and 90% points. Its count includes its share of the bonds, so a formally empty shell has one too.", "Energies are from the Fermi level, and states are counted down to −12 eV. A shell may have gaps between its marks, so its centre is a mean and needn't be a level. Weight in a distant band can pull a mark far out, and the centre too.", "Densities of states are of both spins, and are converged to about 5%, except beside narrow peaks and in dips. Those at the Fermi level are averaged over about 0.1 eV, so beside a steep edge they take in its tail.", "The rest of the states lies in shells that aren't named, such as most elements' outer s, or in no orbital, as between the atoms. Most metals' empty p shells aren't projected on, so their neighbours' counts and shares take in part of that weight.", "The remaining notes are on the crystal's structure and ground state.", "r²SCAN puts the magnetic metals Cr, Fe and Co too low in energy beside many of their compounds, so one that has been made can seem unstable, most of all where that element is among its competing phases.", "r²SCAN can give a metal moments that are too large, or that the real one lacks, and can choose the wrong order."], "values": {"filled_shells": {"Fe 3d": {"electrons_per_atom": 6.4, "centre_eV": -3.54, "lower_mark_eV": -5.4, "upper_mark_eV": -0.9}, "Co 3d": {"electrons_per_atom": 7.5, "centre_eV": -3.12, "lower_mark_eV": -5.2, "upper_mark_eV": -0.8}, "Rh 4d": {"electrons_per_atom": 8.2, "centre_eV": -2.88, "lower_mark_eV": -5.3, "upper_mark_eV": -0.6}}, "states_at_the_fermi_level_per_eV_per_atom": 0.82, "mean_states_per_eV_per_atom_in_ranges_from_the_fermi_level": {"−1.5 to 0 eV": 1.42, "−0.3 to 0 eV": 0.96, "0 to 0.3 eV": 0.76, "0 to 1.5 eV": 1.0}, "shares_at_the_fermi_level_percent": {"Rh 4d": 76, "Co 3d": 10, "Fe 3d": 5, "the rest": 9}, "states_at_the_fermi_level_per_eV_per_atom_of_its_element": {"Fe 3d": 0.35, "Co 3d": 0.68, "Rh 4d": 0.82}}, "structure": {"cell": {"a": 3.768, "c": 7.544}, "sites": [["Fe", "1a", 0, 0, 0], ["Co", "1b", 0, 0, 0.5], ["Rh", "1c", 0.5, 0.5, 0], ["Rh", "1d", 0.5, 0.5, 0.5], ["Rh", "4i", 0, 0.5, 0.2527]], "relaxed_in": "r²SCAN", "starting_structure": "a calculated one from the Alexandria database"}, "ground_state": {"method": "r²SCAN", "program": "our DFT code", "energy_above_hull_meV_per_atom": 29, "magnetic_order": "ferromagnetic"}, "notes_on_the_results": {"notes": ["Within 1.5 eV of the Fermi level the density of states, per eV and atom and averaged over about 0.1 eV, is highest (2.20) at −0.80 eV. It stays above half of that from −2.12 to −0.28 eV, which reaches beyond those 1.5 eV. Within 1.5 eV of the Fermi level it is lowest (0.74) at +0.15 eV."]}, "run_times": {"this_property": ["Our DFT code, r²SCAN single point with density of states (8 atoms, 500 k-points, 2,601-point k-mesh for the density of states, spin-polarised): 58 s on 16 vCPUs (Intel Xeon)."]}}